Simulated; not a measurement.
{"material": "amorphous SiO₂/largely crystalline HfO₂ with an oxide layer of 50% U and 50% Zr", "family": "dipole layers between amorphous silica and largely crystalline hafnia", "design": {"dopant": "U", "codopant": "Zr", "share": 50}, "added_cations_1e14_per_cm2": {"U": 3.63, "Zr": 3.63}, "method": "Learned potentials made this structure. NEP89 quenched the two films, and PET-MAD relaxed them, and then, with every mass set to 25 u, melted the middle of the stack at 5000 K, held it at 3200 K for 4.5 ps, cooled it to 1400 K in 9 ps and then to 100 K, and relaxed it. r²SCAN at 500 eV (PAW, Γ point, dipole correction) then relaxed it for up to 12 steps, towards 0.12 eV/Å. Atoms tagged 0 stayed where the potentials put them, and those tagged 2 moved as one body. The undoped stacks' and crystalline oxides' values were calculated beforehand in the DFT code, with the same PAW files. A threshold shift is the vacuum step of a blank, which is the same stack with a layer of HfO₂, less this stack's.", "check_against_measurements": "This method missed its check: for six elements, differences between mean shifts were 0.32 V off, where 0.25 was allowed and predicting no change gives 0.44. That supports a large change's direction, and not its size. The other quantities are unchecked. No measured shift was compared for U. No measured shift was compared for Zr.", "limits": "There is no silicon channel, gate metal or fixed charge, and the layer was put at the interface by hand. The potentials have no explicit long-range electrostatics. PET-MAD's energies favour large dipoles more than r²SCAN's do, so it probably exaggerates differences between layers. The slab's free faces can set its gap. The melt's height is fixed by an assumed volume for each oxide, which the added thickness mostly repeats.", "note": "This is one small glass. Its step scatters from glass to glass by 0.6 to 1.2 V, depending on the layer, so only the mean of many is a prediction. A state's shares are as the DFT code divides it among the atoms, and another division would give other shares.", "zero_of_the_shifts": "The blank only adds HfO₂ to HfO₂, which should shift nothing, yet its vacuum step lies 0.26 ± 0.05 V from that of the stack with no layer, for an unknown cause. So the zero of these shifts is unsure by about that much, and those from the blank were mostly more negative than the measured ones. This layer's mean shift is negative from the blank and positive from the stack with no layer, so the calculation doesn't show which way it moves a threshold.", "threshold_shift_of_all_cells_V": {"mean": -0.184, "standard_error": 0.067, "cells": 123, "mean_from_the_stack_with_no_layer": 0.084}, "r2SCAN": {"vacuum_step_hafnia_less_silica_eV": -2.301, "slab_gap_eV": 1.656, "highest_filled_state_shares": {"O": 0.91, "Si": 0.01, "Hf": 0.01, "Zr": 0.01, "U": 0.06}, "lowest_empty_state_shares": {"O": 0.15, "Si": 0.0, "Hf": 0.02, "Zr": 0.0, "U": 0.83}, "threshold_shift_V": 0.886, "largest_force_left_eV_per_angstrom": 0.078, "dopants": {"U": {"effective_coordination_number": 4.5, "oxygen_bond_angstrom": 2.012, "share_of_its_oxygens_on_Si": 0.18, "share_of_its_oxygens_on_Hf": 0.73}, "Zr": {"effective_coordination_number": 4.66, "oxygen_bond_angstrom": 2.038, "share_of_its_oxygens_on_Si": 0.39, "share_of_its_oxygens_on_Hf": 0.56}}, "Si_O_Si_bridges": 41, "oxygens_on_one_Si": 14, "O_O_bonds": 0}, "structure_from_the_learned_potentials": {"cell_angstrom": [10.5, 10.5, 30.0], "elements": "O O O O O Si Si O Si Si Si O Si Si O O O Si O Si Si O O Si Si Si O O O O O Si O O O O O O O O Si O O O Si O O O O O O O O Si O O O Si Si O Si Si Si O Si O Si O O O O O Hf O O O Hf O Hf O O O O O O O Hf O O O Hf Hf O O O O Hf O O O O O O Hf Hf O Hf O Hf O O Hf O O Hf Hf O O Hf O Hf O Hf O Hf O Hf O O Hf O Hf O O Hf O O O O O O O Hf Hf O Zr O O O O Zr O O U O Zr O O O U O O O O O U Zr O O O U O", "tags": "1010110000001111001011010011000100110011101000010101110010110100101101102112222212121122122122212121111111122221112221122112111222121212212112111111111111111111111111111111", "positions_angstrom": [[6.943, 7.394, 14.407], [6.463, 9.793, 5.319], [0.664, 5.754, 12.199], [7.145, 3.904, 5.7], [8.656, 1.51, 16.092], [9.274, 0.856, 9.068], [5.062, 9.721, 6.157], [4.737, 3.018, 6.243], [2.286, 0.317, 6.237], [1.471, 7.931, 7.506], [6.609, 5.971, 8.592], [3.157, 4.156, 7.973], [4.286, 5.58, 15.449], [0.195, 6.05, 10.671], [1.292, 8.475, 9.048], [9.357, 4.058, 19.007], [5.326, 6.929, 8.218], [5.747, 4.28, 6.435], [1.01, 0.754, 14.393], [3.699, 2.698, 7.433], [0.315, 8.872, 10.288], [2.447, 1.389, 10.322], [3.79, 0.089, 5.601], [2.84, 2.599, 11.399], [8.681, 3.822, 6.268], [6.807, 9.943, 8.587], [9.807, 10.075, 9.871], [4.379, 6.79, 14.361], [4.597, 8.189, 6.048], [6.177, 4.528, 7.986], [0.676, 4.201, 8.612], [4.043, 1.158, 9.975], [8.748, 3.639, 7.888], [8.982, 10.395, 5.38], [9.973, 7.483, 10.525], [6.865, 5.938, 10.155], [1.889, 9.407, 6.949], [8.011, 6.479, 7.872], [9.682, 2.243, 9.82], [7.628, 0.798, 8.991], [2.113, 4.6, 9.184], [4.516, 2.015, 8.652], [5.425, 8.316, 12.28], [9.978, 0.842, 7.596], [9.97, 1.032, 5.98], [5.452, 10.163, 7.696], [8.366, 7.775, 5.557], [2.611, 3.95, 10.578], [2.732, 6.909, 7.254], [0.957, 9.233, 11.723], [0.962, 0.732, 5.373], [6.764, 5.922, 20.516], [4.487, 10.17, 10.367], [5.691, 7.121, 13.42], [9.45, 2.54, 5.621], [2.49, 1.681, 7.11], [5.851, 5.757, 12.54], [7.912, 9.303, 5.898], [5.769, 9.473, 11.202], [6.622, 8.991, 9.883], [9.066, 6.73, 6.612], [7.048, 5.202, 11.595], [4.341, 6.862, 6.908], [4.889, 5.607, 6.003], [2.575, 0.599, 17.685], [9.337, 5.275, 5.93], [9.747, 3.722, 9.157], [8.43, 4.75, 15.08], [0.046, 7.358, 6.942], [1.603, 6.045, 9.772], [9.576, 4.921, 10.227], [7.828, 9.237, 7.532], [9.645, 9.455, 23.141], [6.662, 7.866, 19.02], [4.237, 6.172, 17.006], [0.257, 0.705, 22.861], [6.976, 7.704, 24.232], [5.825, 2.455, 24.671], [4.385, 2.453, 23.151], [3.017, 9.446, 24.613], [9.386, 2.462, 21.061], [0.572, 5.955, 24.677], [9.893, 6.191, 17.02], [5.825, 5.958, 24.671], [5.25, 2.596, 14.066], [3.925, 0.455, 18.744], [6.977, 4.206, 24.237], [3.015, 5.95, 24.625], [6.814, 0.574, 18.882], [0.258, 4.203, 22.864], [9.642, 2.455, 23.144], [7.96, 4.224, 20.478], [2.98, 0.703, 22.666], [5.505, 4.203, 22.855], [3.016, 2.445, 24.63], [2.969, 1.364, 16.354], [9.643, 5.955, 23.14], [6.92, 2.418, 20.582], [0.573, 2.452, 24.681], [1.346, 4.468, 19.377], [5.687, 4.784, 15.512], [9.429, 9.433, 21.006], [3.707, 5.946, 20.948], [8.132, 0.662, 20.527], [0.211, 2.627, 19.537], [9.851, 7.04, 14.37], [8.007, 7.726, 20.545], [5.506, 7.701, 22.846], [4.388, 5.951, 23.15], [2.982, 7.691, 22.665], [8.264, 2.459, 24.609], [2.866, 7.841, 20.538], [6.891, 9.512, 20.845], [2.401, 2.619, 12.898], [1.725, 7.7, 24.25], [1.723, 4.2, 24.257], [8.233, 4.205, 22.652], [9.983, 3.298, 12.93], [9.765, 1.813, 14.403], [8.232, 0.709, 22.652], [6.974, 0.706, 24.234], [8.395, 5.638, 12.388], [5.473, 9.454, 19.3], [8.264, 9.456, 24.602], [2.961, 4.088, 20.493], [1.828, 1.622, 18.75], [0.208, 9.324, 19.188], [2.98, 4.193, 22.673], [0.574, 9.453, 24.678], [4.39, 9.451, 23.143], [1.608, 2.463, 21.033], [1.725, 0.701, 24.252], [9.33, 5.952, 20.903], [0.261, 7.706, 22.856], [5.638, 2.495, 18.953], [5.825, 9.455, 24.664], [8.265, 5.959, 24.604], [6.744, 4.13, 18.743], [8.235, 7.703, 22.649], [0.523, 3.221, 15.243], [1.281, 7.376, 19.448], [5.503, 0.705, 22.849], [8.31, 6.993, 15.856], [2.806, 0.833, 20.587], [9.318, 7.854, 19.01], [6.707, 3.159, 15.34], [4.14, 9.562, 21.004], [7.838, 2.363, 13.78], [6.026, 2.124, 16.98], [5.665, 9.457, 17.199], [6.328, 2.071, 12.492], [8.525, 8.911, 16.384], [4.217, 2.359, 20.878], [5.558, 6.035, 18.562], [6.528, 0.203, 11.881], [2.395, 2.666, 14.902], [6.923, 3.616, 11.382], [1.933, 8.421, 14.318], [9.729, 0.722, 19.144], [0.439, 9.231, 13.835], [3.082, 4.522, 15.222], [4.471, 2.164, 11.264], [6.98, 6.24, 17.245], [1.638, 9.662, 20.561], [4.184, 7.815, 19.085], [7.166, 0.056, 16.555], [10.354, 5.958, 18.842], [6.55, 0.206, 14.83], [4.256, 4.063, 18.944], [9.372, 10.221, 13.596], [9.904, 5.075, 13.717], [1.578, 9.822, 17.708]]}, "structure_after_r2SCAN": {"cell_angstrom": [10.5, 10.5, 30.0], "elements": "O O O O O Si Si O Si Si Si O Si Si O O O Si O Si Si O O Si Si Si O O O O O Si O O O O O O O O Si O O O Si O O O O O O O O Si O O O Si Si O Si Si Si O Si O Si O O O O O Hf O O O Hf O Hf O O O O O O O Hf O O O Hf Hf O O O O Hf O O O O O O Hf Hf O Hf O Hf O O Hf O O Hf Hf O O Hf O Hf O Hf O Hf O Hf O O Hf O Hf O O Hf O O O O O O O Hf Hf O Zr O O O O Zr O O U O Zr O O O U O O O O O U Zr O O O U O", "tags": "1010110000001111001011010011000100110011101000010101110010110100101101102112222212121122122122212121111111122221112221122112111222121212212112111111111111111111111111111111", "positions_angstrom": [[6.848, 7.66, 14.358], [6.463, 9.793, 5.319], [0.608, 5.949, 12.158], [7.145, 3.904, 5.7], [8.584, 1.891, 16.08], [9.242, 0.891, 9.044], [5.062, 9.721, 6.157], [4.737, 3.018, 6.243], [2.286, 0.317, 6.237], [1.471, 7.931, 7.506], [6.609, 5.971, 8.592], [3.157, 4.156, 7.973], [4.209, 5.893, 15.477], [0.153, 6.115, 10.592], [1.286, 8.519, 9.043], [9.286, 4.549, 18.986], [5.326, 6.929, 8.218], [5.747, 4.28, 6.435], [0.943, 1.01, 14.49], [3.699, 2.698, 7.433], [0.258, 8.908, 10.23], [2.407, 1.512, 10.33], [3.79, 0.089, 5.601], [2.814, 2.723, 11.393], [8.681, 3.822, 6.268], [6.807, 9.943, 8.587], [9.748, 10.107, 9.853], [4.284, 7.051, 14.341], [4.597, 8.189, 6.048], [6.177, 4.528, 7.986], [0.676, 4.201, 8.612], [4.001, 1.24, 9.991], [8.748, 3.639, 7.888], [8.982, 10.395, 5.38], [9.905, 7.529, 10.422], [6.833, 6.014, 10.158], [1.889, 9.407, 6.949], [8.011, 6.479, 7.872], [9.666, 2.262, 9.823], [7.603, 0.829, 8.951], [2.106, 4.649, 9.153], [4.516, 2.015, 8.652], [5.31, 8.483, 12.266], [9.978, 0.842, 7.596], [9.97, 1.032, 5.98], [5.452, 10.163, 7.696], [8.366, 7.775, 5.557], [2.63, 4.078, 10.575], [2.732, 6.909, 7.254], [0.86, 9.284, 11.696], [0.962, 0.732, 5.373], [6.699, 6.41, 20.513], [4.423, 10.249, 10.364], [5.598, 7.323, 13.394], [9.45, 2.54, 5.621], [2.49, 1.681, 7.11], [5.788, 5.937, 12.559], [7.912, 9.303, 5.898], [5.718, 9.608, 11.19], [6.597, 9.064, 9.922], [9.066, 6.73, 6.612], [6.961, 5.332, 11.613], [4.341, 6.862, 6.908], [4.889, 5.607, 6.003], [2.506, 1.041, 17.687], [9.337, 5.275, 5.93], [9.742, 3.736, 9.154], [8.392, 5.083, 15.064], [0.046, 7.358, 6.942], [1.558, 6.098, 9.704], [9.56, 4.942, 10.219], [7.828, 9.237, 7.532], [9.569, 9.953, 23.121], [6.583, 8.338, 19.019], [4.141, 6.56, 17.008], [0.182, 1.203, 22.842], [6.901, 8.203, 24.212], [5.749, 2.953, 24.651], [4.31, 2.951, 23.132], [2.941, 9.944, 24.594], [9.32, 2.964, 21.034], [0.497, 6.453, 24.657], [9.799, 6.638, 17.001], [5.75, 6.456, 24.651], [5.175, 2.962, 14.058], [3.838, 0.896, 18.75], [6.902, 4.704, 24.217], [2.94, 6.448, 24.605], [6.731, 1.043, 18.89], [0.183, 4.701, 22.845], [9.566, 2.953, 23.124], [7.902, 4.714, 20.464], [2.904, 1.201, 22.646], [5.43, 4.701, 22.836], [2.941, 2.944, 24.61], [2.963, 1.727, 16.339], [9.568, 6.453, 23.12], [6.859, 2.909, 20.556], [0.498, 2.95, 24.661], [1.278, 4.957, 19.36], [5.628, 5.14, 15.567], [9.363, 9.921, 20.99], [3.634, 6.435, 20.913], [8.067, 1.151, 20.512], [0.145, 3.113, 19.506], [9.754, 7.391, 14.311], [7.938, 8.208, 20.53], [5.431, 8.199, 22.826], [4.312, 6.449, 23.131], [2.907, 8.189, 22.646], [8.188, 2.957, 24.589], [2.796, 8.332, 20.518], [6.828, 9.992, 20.84], [2.327, 2.773, 12.882], [1.65, 8.198, 24.231], [1.648, 4.698, 24.237], [8.157, 4.703, 22.632], [9.95, 3.598, 12.94], [9.712, 2.119, 14.381], [8.157, 1.207, 22.632], [6.898, 1.204, 24.215], [8.33, 5.781, 12.375], [5.401, 9.926, 19.307], [8.188, 9.954, 24.582], [2.886, 4.576, 20.468], [1.774, 2.119, 18.706], [0.133, 9.798, 19.202], [2.905, 4.691, 22.653], [0.498, 9.951, 24.658], [4.314, 9.949, 23.123], [1.529, 2.947, 21.004], [1.65, 1.199, 24.233], [9.267, 6.442, 20.882], [0.185, 8.204, 22.837], [5.578, 2.987, 18.944], [5.75, 9.953, 24.645], [8.189, 6.457, 24.584], [6.668, 4.638, 18.74], [8.159, 8.201, 22.63], [0.484, 3.518, 15.221], [1.206, 7.867, 19.446], [5.428, 1.203, 22.83], [8.228, 7.384, 15.79], [2.73, 1.322, 20.575], [9.238, 8.343, 18.984], [6.652, 3.516, 15.297], [4.075, 10.04, 20.99], [7.79, 2.682, 13.762], [5.995, 2.569, 16.999], [5.602, 9.937, 17.194], [6.259, 2.207, 12.558], [8.415, 9.302, 16.265], [4.145, 2.846, 20.85], [5.471, 6.506, 18.566], [6.455, 0.346, 11.88], [2.361, 2.972, 14.873], [6.799, 3.747, 11.43], [1.844, 8.776, 14.313], [9.655, 1.203, 19.129], [0.365, 9.56, 13.76], [3.01, 4.83, 15.261], [4.426, 2.242, 11.291], [6.835, 6.73, 17.212], [1.574, 10.15, 20.563], [4.103, 8.294, 19.051], [7.122, 0.486, 16.599], [10.29, 6.444, 18.817], [6.439, 0.749, 14.884], [4.185, 4.542, 18.924], [9.338, 10.616, 13.452], [9.863, 5.387, 13.698], [1.485, 10.288, 17.728]]}, "run_times": ["melt and quench of 2 cells with the learned potential PET-MAD, 64 runs (172 atoms): 4,223 to 6,069 s each on 4 vCPUs (AMD EPYC).", "r²SCAN relaxation, 127 runs (172 atoms): 439 to 5,403 s each on 16 vCPUs (AMD EPYC, Intel Xeon).", "HSE06 single point, 4 runs (172 atoms): 706 to 1,193 s each on 16 vCPUs (AMD EPYC, Intel Xeon)."]}